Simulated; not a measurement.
{"formula": "K2HgO2", "space_group": "I4/mmm", "property": "electronic permittivity and Born charges", "method": {"name": "HSE06 perturbation theory, with the ions held, on the structure from r²SCAN", "program": "dft", "known_error": "In our tests of HSE06 on 19 crystals without moments, the electronic permittivity was typically 2% from the measured one, and at worst 35% too low."}, "notes": ["The indices and the reflectance, at normal incidence, hold well below the gap and above the vibrations, and the polarisability is by Clausius and Mossotti's relation. A single permittivity is a mean over directions, and the single index and the reflectance follow from the mean electronic permittivity. The principal indices are listed lowest first, and the birefringence is their spread.", "Tensors have x along a and y in the plane of a and b, and a Born tensor is that of the atom at its site's listed position, with a row for each direction of the field.", "The structure's stability wasn't tested in HSE06.", "The values leave out spin–orbit coupling.", "The remaining notes are on the crystal's structure and ground state.", "The gap in r²SCAN is typically 20 to 30% too narrow, by our tests."], "structure": {"cell": {"a": 3.899, "c": 13.957}, "sites": [["K", "4e", 0, 0, 0.3301], ["Hg", "2a", 0, 0, 0], ["O", "4e", 0, 0, 0.141]], "relaxed_in": "r²SCAN", "starting_structure": "a measured one from the Crystallography Open Database"}, "values": {"electronic_permittivity": 2.85, "refractive_index": 1.69, "principal_refractive_indices": [1.616, 1.616, 1.823], "birefringence": 0.208, "reflectance_below_the_gap": 0.065, "electronic_polarisability_Å3_per_formula_unit": 9.65, "electronic_permittivity_tensor": [[2.61, 0, 0], [0, 2.61, 0], [0, 0, 3.32]], "born_charges_e": [{"site": "K", "mean": 1.2, "tensor": [[1.16, 0, 0], [0, 1.16, 0], [0, 0, 1.27]]}, {"site": "Hg", "mean": 0.83, "tensor": [[0.1, 0, 0], [0, 0.1, 0], [0, 0, 2.28]]}, {"site": "O", "mean": -1.61, "tensor": [[-1.22, 0, 0], [0, -1.22, 0], [0, 0, -2.41]]}]}, "ground_state": {"method": "r²SCAN", "program": "dft", "energy_above_hull_meV_per_atom": 0, "magnetic_order": "none"}, "run_times": {"this_property": ["HSE06 single point (5 atoms, 75 k-points): 7 s on 16 vCPUs (AMD EPYC).", "HSE06 DFPT permittivity and Born charges with their ground state (5 atoms, 75 k-points, further k-points of its own for the field's response): 23 s on 16 vCPUs (AMD EPYC).", "Together these used 8.0 vCPU-minutes."]}}